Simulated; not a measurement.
{"formula": "Ba(PF6)F", "space_group": "P-1", "property": "electronic permittivity and Born charges", "method": {"name": "HSE06 perturbation theory, with the ions held, on the structure from r²SCAN", "program": "dft", "known_error": "In our tests of HSE06 on 19 crystals without moments, the electronic permittivity was typically 2% from the measured one, and at worst 35% too low."}, "notes": ["The indices and the reflectance, at normal incidence, hold well below the gap and above the vibrations, and the polarisability is by Clausius and Mossotti's relation. A single permittivity is a mean over directions, and the single index and the reflectance follow from the mean electronic permittivity. The principal indices are listed lowest first, and the birefringence is their spread.", "Tensors have x along a and y in the plane of a and b, and a Born tensor is that of the atom at its site's listed position, with a row for each direction of the field. An element's sites are numbered in the structure's order.", "The structure's stability wasn't tested in HSE06.", "The remaining notes are on the crystal's structure and ground state.", "The gap of a halide in r²SCAN is typically 25 to 35% too narrow, by our tests."], "values": {"electronic_permittivity": 2.06, "refractive_index": 1.44, "principal_refractive_indices": [1.417, 1.44, 1.451], "birefringence": 0.034, "reflectance_below_the_gap": 0.032, "electronic_polarisability_Å3_per_formula_unit": 7.55, "electronic_permittivity_tensor": [[2.1, 0, -0.01], [0, 2.02, 0.02], [-0.01, 0.02, 2.07]], "born_charges_e": [{"site": "Ba", "mean": 2.65, "tensor": [[2.96, 0.02, -0.04], [-0.01, 2.37, 0.15], [-0.08, 0.15, 2.62]]}, {"site": "P", "mean": 4.05, "tensor": [[3.96, -0.04, -0.12], [0.05, 4.09, -0.02], [0, -0.04, 4.09]]}, {"site": "F1", "mean": -0.92, "tensor": [[-1.03, -0.37, 0.12], [-0.37, -1.01, 0.04], [0.1, 0.02, -0.73]]}, {"site": "F2", "mean": -0.87, "tensor": [[-0.68, 0.05, -0.18], [0.06, -0.71, 0.25], [-0.21, 0.22, -1.24]]}, {"site": "F3", "mean": -0.91, "tensor": [[-0.82, 0.29, 0.17], [0.27, -1.05, -0.14], [0.16, -0.12, -0.85]]}, {"site": "F4", "mean": -1.29, "tensor": [[-1.73, 0.01, 0.02], [0, -0.86, -0.24], [0.01, -0.25, -1.27]]}, {"site": "F5", "mean": -0.89, "tensor": [[-1.0, -0.37, 0.09], [-0.41, -1.02, 0.1], [0.11, 0.13, -0.64]]}, {"site": "F6", "mean": -0.92, "tensor": [[-0.84, 0.06, -0.21], [0.04, -0.65, 0.09], [-0.23, 0.11, -1.28]]}, {"site": "F7", "mean": -0.9, "tensor": [[-0.82, 0.35, 0.14], [0.37, -1.18, -0.22], [0.14, -0.22, -0.7]]}]}, "structure": {"cell": {"a": 4.705, "b": 7.306, "c": 7.516, "alpha": 106.23, "beta": 102.12, "gamma": 90.3}, "sites": [["Ba", "2i", 0.1691, 0.3317, 0.2772], ["P", "2i", 0.3576, 0.1907, 0.7951], ["F", "2i", 0.1096, 0.0691, 0.8459], ["F", "2i", 0.1492, 0.1808, 0.5941], ["F", "2i", 0.2149, 0.386, 0.8942], ["F", "2i", 0.2837, 0.5905, 0.5946], ["F", "2i", 0.3951, 0.6865, 0.2478], ["F", "2i", 0.4367, 0.7954, 0.9973], ["F", "2i", 0.5048, 0.0045, 0.2964]], "relaxed_in": "r²SCAN", "starting_structure": "a guess, made by putting other elements into another crystal's structure, and relaxing or resizing it with learned potentials"}, "ground_state": {"method": "r²SCAN", "program": "dft", "energy_above_hull_meV_per_atom": 0, "magnetic_order": "none"}, "run_times": {"this_property": ["HSE06 single point (18 atoms, 12 k-points): 11 s on 16 vCPUs (AMD EPYC).", "HSE06 DFPT permittivity and Born charges with their ground state (18 atoms, 12 k-points, further k-points of its own for the field's response): 55 s on 16 vCPUs (AMD EPYC).", "Together these used 18 vCPU-minutes."]}}